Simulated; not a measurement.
{"formula": "La2MnO2Se2", "space_group": "Cmc2_1", "property": "piezoelectric response", "method": {"name": "r²SCAN, from the Berry phases and stresses of strained cells, the Born charges and the vibrations at Γ, at 0 K, with those charges from Berry phases, and with the electronic permittivity in HSE06, in its magnetic order and averaged over that order's domains", "program": "dft", "known_error": "In our tests of r²SCAN on three crystals like wurtzite, d₃₃ was 2 to 20% from the measured one, and a soft crystal's coefficients, or those whose electrons' and atoms' parts largely cancel, can be much further off; none of those tests was on a magnet."}, "notes": ["The coefficients are the independent ones of one structural domain, in Voigt's notation, with x along a and y in the plane of a and b. e is for a held strain, and d for a free crystal. Both change sign in the inverted crystal.", "The remaining notes are on the crystal's structure and ground state.", "r²SCAN can choose the wrong magnetic order, or give one to a crystal that really has none."], "caution": "Some of these results are doubtful; see the notes after them.", "structure": {"cell": {"a": 4.017, "b": 16.494, "c": 17.57}, "sites": [["La", "4a", 0, 0.0742, 0], ["La", "4a", 0, 0.0768, 0.3275], ["La", "4a", 0, 0.2258, 0.8224], ["La", "4a", 0, 0.2334, 0.5036], ["Mn", "4a", 0, 0.3645, 0.6644], ["Mn", "4a", 0, 0.4132, 0.136], ["O", "4a", 0, 0.2083, 0.9587], ["O", "4a", 0, 0.2115, 0.3682], ["O", "4a", 0, 0.3684, 0.776], ["O", "4a", 0, 0.3709, 0.553], ["Se", "4a", 0, 0.003, 0.1656], ["Se", "4a", 0, 0.2634, 0.1645], ["Se", "4a", 0, 0.4177, 0.9885], ["Se", "4a", 0, 0.4242, 0.3515]], "relaxed_in": "r²SCAN", "starting_structure": "a calculated one from the Materials Project"}, "values": {"largest_longitudinal_e_C_per_m2": 0.61, "largest_longitudinal_d_pC_per_N": 8.6, "largest_shear_d_pC_per_N": 10.7, "size_of_hydrostatic_d_pC_per_N": 4.6, "largest_longitudinal_g_mV_m_per_N": 55.7, "largest_thickness_coupling_k2_percent": 2.5, "largest_shear_thickness_coupling_k2_percent": 2.0, "largest_clamped_film_e31f_C_per_m2": 0.41, "largest_harvesting_figure_GPa": 1.1, "e_C_per_m2": {"e15": 0.01, "e24": 0.06, "e31": -0.2, "e32": 0.06, "e33": -0.61}, "d_pC_per_N": {"d15": 0.2, "d24": 1.5, "d31": -0.8, "d32": 4.9, "d33": -8.6}, "elastic_constants_GPa": {"C11": 148, "C12": 54.8, "C13": 39.4, "C22": 120, "C23": 55.1, "C33": 98.7, "C44": 37.5, "C55": 32.6, "C66": 38.3}}, "ground_state": {"method": "r²SCAN", "program": "dft", "energy_above_hull_meV_per_atom": 18, "magnetic_order": "antiferromagnetic"}, "notes_on_the_results": {"notes": ["Those differ slightly, which adds to the error of any difference between the runs, and can by itself fail a check.", "Perturbation theory here doesn't take r²SCAN with spin, so the electronic permittivity, on which k² and g rest in part, is HSE06's. The field's k-mesh was a little too coarse. So HSE06's response is corrected by half of the change that PBEsol+U shows from that mesh to a converged one, since HSE06's electronic permittivity changed by about that share in our tests. Uncorrected, the mean electronic permittivity is 5.79. In our tests HSE06's electronic permittivity was 5% below the measured one in MnO, and 7 to 25% below PBEsol+U's in four oxides.", "The longitudinal e is largest in size along c, at −0.61 C/m². Of that, +0.09 comes from the electrons with the atoms held, and −0.70 from the atoms' shifts.", "A plate's most nearly longitudinal thickness vibration has a coupling k² of up to 2.5%, with the plate's normal along c. Along it, the static permittivity with the cell held is 16.8, and the stiffness against stretching is 99 GPa. A shear thickness vibration's k² is up to 2.0%, with the normal along (x, y, z) = (0.00, 0.52, 0.85). Its motion is along (x, y, z) = (0.00, 0.80, −0.60), with an e of 0.30 C/m² in size and a stiffness at zero field of 28.3 GPa. The static permittivity along that normal is 18.0.", "In a film that its substrate holds in the plane, the transverse coefficient e₃₁,f, which is the charge on its faces for a stretch in the plane, is up to 0.41 C/m² in size, with the film's normal along c. With that normal, e₃₁,f is +0.41 C/m² for a stretch along (x, y, z) = (0.00, 1.00, 0.00), against +0.05 for one across that. Of the +0.41, −0.13 comes from the electrons with the atoms held, and +0.54 from the atoms' shifts. The harvesting figure e₃₁,f²/ε is up to 1.1 GPa, with the normal along c, where the film's relative permittivity is 17.2.", "In size, the largest longitudinal d is 8.6 pC/N, along c. The largest voltage coefficient g of a plate with electrodes on its faces, which is d over the free crystal's permittivity, both along its normal, is 55.7 mV m/N, along c. The largest shear coefficient of any cut is 10.7 pC/N in size, with the field along (x, y, z) = (0.00, 0.56, 0.83), and the shear in a plane that contains the field. The hydrostatic coefficient, which is the polarisation that an equal pressure on all sides gives, is 4.6 pC/N in size. For a field along the polar axis, in whichever sense gives the larger result, the least of the three principal strain coefficients is −4.9 pC/N.", "For comparison, the crystal was relaxed again and calculated wholly in PBEsol, with a U of 3.9 eV on Mn. Its volume there is 2.3% smaller. Its gap on the k-mesh is then 1.90 eV. That gives a largest longitudinal e of 0.80 C/m² and d of 12.8 pC/N. That relaxation, and any run in PBEsol with phonons or Berry phases, count in this record's times, but not in its values.", "The remaining notes are on the crystal's structure and ground state.", "The crystal's relaxation began in space group Cc with 28 atoms in the primitive cell, and ended within 0.03 Å of the higher symmetry of space group Cmc2_1.", "The crystal lies 18 meV per atom above another structure of this formula, one built by analogy with a form of Ce₂MnO₂Se₂, in space group P-4m2.", "Without a U, the gap in r²SCAN of a compound with moments on an open d shell can be several times too narrow."]}, "run_times": {"this_property": ["r²SCAN finite-difference Γ-point phonons with their ground state (28 atoms, 40 k-points, spin-polarised): 2.5 h on 16 vCPUs (Intel Xeon).", "r²SCAN single point with Berry-phase polarisation, 94 runs (28 atoms, spin-polarised): from 68 s (98 k-points) to 6.6 min (128 k-points) on 16 vCPUs, summing to 6.1 h.", "HSE06 single point (28 atoms, 12 k-points, spin-polarised): 3.3 min on 16 vCPUs (Intel Xeon).", "HSE06 DFPT permittivity and Born charges with their ground state (28 atoms, 12 k-points, spin-polarised): 76 min on 32 vCPUs (Intel Xeon).", "PBEsol+U single point, 2 runs (28 atoms, spin-polarised): 19 s (20 k-points) and 1.9 min (80 k-points) on 16 vCPUs.", "PBEsol+U single point with band energies, 5 runs (28 atoms, 80 k-points, spin-polarised): from 78 s (bands at 9 k-points) to 2.7 min (bands at 52 k-points) on 16 vCPUs, summing to 9.9 min.", "PBEsol+U DFPT permittivity and Born charges with their ground state (28 atoms, 12 k-points, spin-polarised): 5.7 min on 16 vCPUs (AMD EPYC).", "PBEsol+U DFPT permittivity and Born charges with their ground state (28 atoms, 40 k-points, further k-points of its own for the field's response, spin-polarised): 32 min on 16 vCPUs (Intel Xeon).", "PBEsol+U relaxation, 2 runs (28 atoms, spin-polarised): 64 s (20 k-points, 7 steps) and 80 s (80 k-points, 2 steps) on 16 vCPUs.", "PBEsol+U DFPT Γ-point phonons, permittivity and Born charges with their ground state (28 atoms, 40 k-points, further k-points of its own for the field's response, spin-polarised): 67 min on 16 vCPUs (Intel Xeon).", "PBEsol+U single point with Berry-phase polarisation, 9 runs (28 atoms, 162 k-points, spin-polarised): 93 s to 5.4 min each on 16 vCPUs, summing to 35 min.", "Together these used 221 vCPU-hours."]}}